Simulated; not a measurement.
{"formula": "C15H20O4", "space_group": "P2_1", "property": "electric field gradients and quadrupole couplings", "method": {"name": "r²SCAN+rVV10", "program": "dft", "known_error": "In our tests on 74 crystals, 83 quadrupole couplings of various elements lay typically 10% from the measured ones, and within 25% four times in five, though small ones can be far off."}, "notes": ["The gradients are for atoms at rest. Vzz is the tensor's principal value of largest size. A coupling is the size of eQVzz/h, for the isotope's tabulated quadrupole moment Q (Stone, IAEA, INDC(NDS)-0833, 2021). A site's number counts its element's sites in the structure's order.", "Our tests had no ²H. Where water or a CH₃, NH₃ or NH₄ group turns, a measured coupling is an average, and can be far smaller.", "The remaining notes are on the crystal's structure and ground state.", "In a crystal of molecules, the gap in r²SCAN+rVV10 was typically 35 to 45% narrower than by G₀W₀ in our tests."], "caution": "Some of these results are doubtful; see the notes after them.", "values": {"sites": {"C1": {"Vzz_1e21_V_per_m2": -3.66, "asymmetry": 0.8}, "C2": {"Vzz_1e21_V_per_m2": 2.07, "asymmetry": 0.79}, "C3": {"Vzz_1e21_V_per_m2": -3.73, "asymmetry": 0.92}, "C4": {"Vzz_1e21_V_per_m2": 0.93, "asymmetry": 0.57}, "C5": {"Vzz_1e21_V_per_m2": 3.29, "asymmetry": 0.4}, "C6": {"Vzz_1e21_V_per_m2": -0.96, "asymmetry": 0.57}, "C7": {"Vzz_1e21_V_per_m2": -0.78, "asymmetry": 0.56}, "C8": {"Vzz_1e21_V_per_m2": -0.59, "asymmetry": 0.45}, "C9": {"Vzz_1e21_V_per_m2": 0.86, "asymmetry": 0.98}, "C10": {"Vzz_1e21_V_per_m2": -0.81, "asymmetry": 0.38}, "C11": {"Vzz_1e21_V_per_m2": 0.5, "asymmetry": 0.14}, "C12": {"Vzz_1e21_V_per_m2": 1.19, "asymmetry": 0.64}, "C13": {"Vzz_1e21_V_per_m2": 5.9, "asymmetry": 0.27}, "C14": {"Vzz_1e21_V_per_m2": -0.7, "asymmetry": 0.4}, "C15": {"Vzz_1e21_V_per_m2": 0.55, "asymmetry": 0.42}, "H1": {"Vzz_1e21_V_per_m2": 2.68, "asymmetry": 0.02, "isotope": "2H", "quadrupole_coupling_size_MHz": 0.185, "highest_NQR_line_MHz": 0.14}, "H2": {"Vzz_1e21_V_per_m2": 2.77, "asymmetry": 0.03, "isotope": "2H", "quadrupole_coupling_size_MHz": 0.191, "highest_NQR_line_MHz": 0.145}, "H3": {"Vzz_1e21_V_per_m2": 2.71, "asymmetry": 0.03, "isotope": "2H", "quadrupole_coupling_size_MHz": 0.187, "highest_NQR_line_MHz": 0.142}, "H4": {"Vzz_1e21_V_per_m2": 2.71, "asymmetry": 0.03, "isotope": "2H", "quadrupole_coupling_size_MHz": 0.187, "highest_NQR_line_MHz": 0.142}, "H5": {"Vzz_1e21_V_per_m2": 2.57, "asymmetry": 0.01, "isotope": "2H", "quadrupole_coupling_size_MHz": 0.178, "highest_NQR_line_MHz": 0.134}, "H6": {"Vzz_1e21_V_per_m2": 2.78, "asymmetry": 0.03, "isotope": "2H", "quadrupole_coupling_size_MHz": 0.192, "highest_NQR_line_MHz": 0.146}, "H7": {"Vzz_1e21_V_per_m2": 2.77, "asymmetry": 0.02, "isotope": "2H", "quadrupole_coupling_size_MHz": 0.191, "highest_NQR_line_MHz": 0.145}, "H8": {"Vzz_1e21_V_per_m2": 3.03, "asymmetry": 0.17, "isotope": "2H", "quadrupole_coupling_size_MHz": 0.209, "highest_NQR_line_MHz": 0.166}, "H9": {"Vzz_1e21_V_per_m2": 2.58, "asymmetry": 0.01, "isotope": "2H", "quadrupole_coupling_size_MHz": 0.178, "highest_NQR_line_MHz": 0.134}, "H10": {"Vzz_1e21_V_per_m2": 2.78, "asymmetry": 0.03, "isotope": "2H", "quadrupole_coupling_size_MHz": 0.192, "highest_NQR_line_MHz": 0.145}, "H11": {"Vzz_1e21_V_per_m2": 2.67, "asymmetry": 0.03, "isotope": "2H", "quadrupole_coupling_size_MHz": 0.185, "highest_NQR_line_MHz": 0.14}, "H12": {"Vzz_1e21_V_per_m2": 2.77, "asymmetry": 0.01, "isotope": "2H", "quadrupole_coupling_size_MHz": 0.191, "highest_NQR_line_MHz": 0.144}, "H13": {"Vzz_1e21_V_per_m2": 2.74, "asymmetry": 0.02, "isotope": "2H", "quadrupole_coupling_size_MHz": 0.189, "highest_NQR_line_MHz": 0.143}, "H14": {"Vzz_1e21_V_per_m2": 2.81, "asymmetry": 0.04, "isotope": "2H", "quadrupole_coupling_size_MHz": 0.194, "highest_NQR_line_MHz": 0.147}, "H15": {"Vzz_1e21_V_per_m2": 2.61, "asymmetry": 0.02, "isotope": "2H", "quadrupole_coupling_size_MHz": 0.181, "highest_NQR_line_MHz": 0.136}, "H16": {"Vzz_1e21_V_per_m2": 2.75, "asymmetry": 0.04, "isotope": "2H", "quadrupole_coupling_size_MHz": 0.19, "highest_NQR_line_MHz": 0.144}, "H17": {"Vzz_1e21_V_per_m2": 2.83, "asymmetry": 0.04, "isotope": "2H", "quadrupole_coupling_size_MHz": 0.195, "highest_NQR_line_MHz": 0.148}, "H18": {"Vzz_1e21_V_per_m2": 2.79, "asymmetry": 0.02, "isotope": "2H", "quadrupole_coupling_size_MHz": 0.193, "highest_NQR_line_MHz": 0.146}, "H19": {"Vzz_1e21_V_per_m2": 2.81, "asymmetry": 0.02, "isotope": "2H", "quadrupole_coupling_size_MHz": 0.194, "highest_NQR_line_MHz": 0.147}, "H20": {"Vzz_1e21_V_per_m2": 2.85, "asymmetry": 0.03, "isotope": "2H", "quadrupole_coupling_size_MHz": 0.197, "highest_NQR_line_MHz": 0.149}, "O1": {"Vzz_1e21_V_per_m2": 13.9, "asymmetry": 0.66, "Vzz_axis": "at 36° to its shortest bond (to C)", "isotope": "17O", "quadrupole_coupling_size_MHz": 8.59, "highest_NQR_line_MHz": 2.41}, "O2": {"Vzz_1e21_V_per_m2": -14.4, "asymmetry": 0.06, "Vzz_axis": "at 89° to its shortest bond (to C)", "isotope": "17O", "quadrupole_coupling_size_MHz": 8.89, "highest_NQR_line_MHz": 2.66}, "O3": {"Vzz_1e21_V_per_m2": 15.8, "asymmetry": 0.9, "Vzz_axis": "at 52° to the line to its nearest atom, an H", "isotope": "17O", "quadrupole_coupling_size_MHz": 9.81, "highest_NQR_line_MHz": 2.63}, "O4": {"Vzz_1e21_V_per_m2": -16.9, "asymmetry": 0.21, "Vzz_axis": "at 87° to its shortest bond (to C)", "isotope": "17O", "quadrupole_coupling_size_MHz": 10.4, "highest_NQR_line_MHz": 3.1}}}, "structure": {"cell": {"a": 7.321, "b": 12.657, "c": 8.013, "beta": 117.11}, "sites": [["C", "2a", 0.0059, 0, 0.1615], ["C", "2a", 0.0486, 0.391, 0.9095], ["C", "2a", 0.0478, 0.4065, 0.6192], ["C", "2a", 0.0697, 0.3592, 0.0957], ["C", "2a", 0.08, 0.336, 0.7821], ["C", "2a", 0.1547, 0.2271, 0.7828], ["C", "2a", 0.2397, 0.4111, 0.5932], ["C", "2a", 0.3017, 0.2979, 0.5767], ["C", "2a", 0.3515, 0.2288, 0.7547], ["C", "2a", 0.4013, 0.1157, 0.7151], ["C", "2a", 0.451, 0.0388, 0.8765], ["C", "2a", 0.424, 0.6145, 0.3396], ["C", "2a", 0.4756, 0.2933, 0.5268], ["C", "2a", 0.4688, 0.6852, 0.5098], ["C", "2a", 0.47, 0.7761, 0.0726], ["H", "2a", 0.0373, 0.1823, 0.6655], ["H", "2a", 0.0534, 0.8922, 0.879], ["H", "2a", 0.0704, 0.2735, 0.11], ["H", "2a", 0.1826, 0.1859, 0.9118], ["H", "2a", 0.1716, 0.2586, 0.461], ["H", "2a", 0.2134, 0.3908, 0.2056], ["H", "2a", 0.2043, 0.4557, 0.4656], ["H", "2a", 0.2366, 0.8695, 0.5314], ["H", "2a", 0.2635, 0.0865, 0.5943], ["H", "2a", 0.3276, 0.0331, 0.917], ["H", "2a", 0.279, 0.6379, 0.2208], ["H", "2a", 0.3621, 0.4525, 0.71], ["H", "2a", 0.339, 0.6894, 0.5418], ["H", "2a", 0.3295, 0.7787, 0.0881], ["H", "2a", 0.3981, 0.1528, 0.368], ["H", "2a", 0.4045, 0.5336, 0.3755], ["H", "2a", 0.4729, 0.9603, 0.8325], ["H", "2a", 0.4075, 0.5608, 0], ["H", "2a", 0.4383, 0.7297, 0.9475], ["H", "2a", 0.4968, 0.3563, 0.9541], ["O", "2a", 0.003, 0.5096, 0.6733], ["O", "2a", 0.0501, 0.0742, 0.0912], ["O", "2a", 0.1128, 0.8761, 0.5502], ["O", "2a", 0.4339, 0.8736, 0.4794]], "relaxed_in": "r²SCAN+rVV10", "starting_structure": "a measured one from the Crystallography Open Database"}, "ground_state": {"method": "r²SCAN+rVV10", "program": "dft", "energy_above_hull_meV_per_atom": 131, "magnetic_order": "none"}, "notes_on_the_results": {"notes": ["By Löwdin's projections, O2's p orbital along the axis of Vzz holds 1.81 electrons, and the two across it 1.48 each on average; O3's p orbital along the axis of Vzz holds 1.32 electrons, and the two across it 1.79 each on average; O4's p orbital along the axis of Vzz holds 1.84 electrons, and the two across it 1.45 each on average. These counts move charge from anions to cations, so they compare only between sites with like neighbours, and to about 0.03 electron. In our tests such counts followed large changes of a gradient, but not always those of about 10%.", "Where the asymmetry is near 1, Vzz's sign and axis say little.", "The remaining notes are on the crystal's structure and ground state.", "Its volume ends 7% smaller than in the measured structure from which it began. The calculation leaves out thermal and zero-point expansion."]}, "run_times": {"this_property": ["r²SCAN+rVV10 single point with electric field gradients (78 atoms, 60 k-points): 17 s on 16 vCPUs (AMD EPYC).", "r²SCAN+rVV10 single point (78 atoms, 60 k-points): 81 s on 16 vCPUs (Intel Xeon).", "Together these used 26 vCPU-minutes."]}}